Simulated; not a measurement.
{"formula": "Ba3ZnW2O9", "space_group": "C2", "property": "electric field gradients and quadrupole couplings", "method": {"name": "r²SCAN+U (U = 3 eV on W)", "program": "dft", "known_error": "In our tests on 74 crystals, none a known magnet or with a U, 83 quadrupole couplings lay typically 10% from the measured ones, but small ones can be far off, and in four salts with nearly degenerate d orbitals Fe's Mössbauer splittings were mostly 1.6 to 3 times too large."}, "notes": ["The gradients are for atoms at rest. Vzz is the tensor's principal value of largest size. A coupling is the size of eQVzz/h, for the isotope's tabulated quadrupole moment Q (Stone, IAEA, INDC(NDS)-0833, 2021). A site's number counts its element's sites in the structure's order.", "Spin–orbit coupling is left out, which can move the gradients at and beside W. In our tests it moved some heavy elements' by next to nothing, and Bi's in Bi₂Se₃ by over half.", "We haven't compared a gradient at W with measurement, so the known error doesn't cover it.", "The gradients are those of the magnetic state, whose order, uneven filling of the orbitals or slight distortion can give a site a gradient or an asymmetry that the structure's symmetry forbids. Where it makes a site's atoms differ, the largest is given. An NQR line leaves out the hyperfine field of that order, which would split it.", "The remaining notes are on the crystal's structure and ground state.", "The gap in r²SCAN+U may be too narrow, but a U on Mo or W can also open a gap in a crystal that is really a metal.", "The magnetic orders were compared without spin–orbit coupling, which is strong on W, and can change which is lowest.", "r²SCAN+U can choose the wrong magnetic order, or give one to a crystal that really has none.", "A U can give moments to a compound with one d electron that really has none, as it does the metal SrVO₃, and VO₂, whose ions really pair.", "With a U, an order of the d orbitals can distort a crystal far more than it really does."], "caution": "Some of these results are doubtful; see the notes after them.", "structure": {"cell": {"a": 10.057, "b": 5.728, "c": 7.068, "beta": 90.81}, "sites": [["Ba", "2a", 0, 0, 0], ["Ba", "4c", 0.1667, 0.5058, 0.3411], ["Zn", "2b", 0, 0.9978, 0.5], ["W", "4c", 0.166, 0.5041, 0.8288], ["O", "2a", 0, 0.503, 0], ["O", "4c", 0.0869, 0.7494, 0.676], ["O", "4c", 0.0879, 0.2665, 0.6823], ["O", "4c", 0.1724, 0.0101, 0.3259], ["O", "4c", 0.2471, 0.7336, 0.0018]], "relaxed_in": "r²SCAN+U (U = 3 eV on W)", "starting_structure": "a calculated one from the Alexandria database"}, "values": {"sites": {"Ba1": {"Vzz_1e21_V_per_m2": -2.71, "asymmetry": 0.89, "isotope": "137Ba", "quadrupole_coupling_size_MHz": 15.5, "highest_NQR_line_MHz": 8.69}, "Ba2": {"Vzz_1e21_V_per_m2": 2.66, "asymmetry": 0.84, "isotope": "137Ba", "quadrupole_coupling_size_MHz": 15.2, "highest_NQR_line_MHz": 8.45}, "Zn": {"Vzz_1e21_V_per_m2": 0.77, "asymmetry": 0.47, "Vzz_axis": "along b", "isotope": "67Zn", "quadrupole_coupling_size_MHz": 2.28, "highest_NQR_line_MHz": 0.656}, "W": {"Vzz_1e21_V_per_m2": -7.39, "asymmetry": 0.51}, "O1": {"Vzz_1e21_V_per_m2": 5.67, "asymmetry": 0.01, "isotope": "17O", "quadrupole_coupling_size_MHz": 3.51, "highest_NQR_line_MHz": 1.05}, "O2": {"Vzz_1e21_V_per_m2": 5.51, "asymmetry": 0.82, "isotope": "17O", "quadrupole_coupling_size_MHz": 3.41, "highest_NQR_line_MHz": 0.93}, "O3": {"Vzz_1e21_V_per_m2": 2.02, "asymmetry": 0.19, "isotope": "17O", "quadrupole_coupling_size_MHz": 1.25, "highest_NQR_line_MHz": 0.373}, "O4": {"Vzz_1e21_V_per_m2": 5.47, "asymmetry": 0.61, "isotope": "17O", "quadrupole_coupling_size_MHz": 3.39, "highest_NQR_line_MHz": 0.956}, "O5": {"Vzz_1e21_V_per_m2": 3.78, "asymmetry": 0.26, "isotope": "17O", "quadrupole_coupling_size_MHz": 2.34, "highest_NQR_line_MHz": 0.693}}}, "ground_state": {"method": "r²SCAN+U", "program": "dft", "energy_above_hull_meV_per_atom": 46, "magnetic_order": "antiferromagnetic"}, "notes_on_the_results": {"notes": ["Where the asymmetry is near 1, Vzz's sign and axis say little.", "The remaining notes are on the crystal's structure and ground state.", "The crystal's relaxation began in space group P-3m1 with 15 atoms in the primitive cell, and didn't keep that symmetry.", "The lowest calculated mixture of competing phases rests on the fitted energy of W, with which that metal's compounds are usually off by 0.1 eV for each of its atoms, and seldom by over 0.3. Alloys and other metal-rich compounds of W are left out in r²SCAN+U, and one of them might lower the mixture.", "The electrons with a U may settle in several states, and this is the lowest that a search found in this cell."]}, "run_times": {"this_property": ["r²SCAN+U single point with electric field gradients (30 atoms, 120 k-points, spin-polarised): 2.5 min on 16 vCPUs (AMD EPYC)."]}}